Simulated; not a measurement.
{"formula": "C11H8AgN3O3S", "space_group": "P-1", "property": "refractive index and optical absorption", "method": {"name": "r²SCAN+rVV10 by independent particles, moved to HSE06's gap, without excitons, local fields, phonons or spin–orbit coupling", "program": "dft", "known_error": "In our tests on three crystals of molecules or rare-gas atoms the refractive index was 6 to 9% too high, partly because their relaxed cells are denser than the measured ones."}, "notes": ["Local fields, which are strong in a molecule or a molecular ion, would lower the index most along its bonds, and can halve the birefringence, though they hardly changed a carbonate's.", "The onsets rest on HSE06's gap, which is too narrow in such crystals, and leave out excitons, which lower a real edge and so take back much of that error, or reverse it. In our two tests, that gap lay 0.3 and 0.4 eV above the measured edge of absorption.", "Coordinates of k are in the reciprocal axes of the conventional cell.", "The remaining notes are on the crystal's structure and ground state.", "r²SCAN+rVV10 puts Cu's and Ag's filled d levels too high, so such a compound's gap is typically 0.6 to 1.1 eV too narrow, and can close."], "values": {"refractive_index_at_long_wavelengths": 1.81, "electronic_permittivity": 3.28, "refractive_index_at_589_nm": 1.86, "refractive_index_at_589_nm_by_polarisation": {"at 20° from a": 1.6, "at 27° from c": 1.95, "at 54° from b": 1.99}, "birefringence_at_long_wavelengths": 0.352, "birefringence_at_589_nm": 0.389, "abbe_number": 26, "onset_of_direct_absorption_at_1_per_μm_eV": 4.01, "onset_above_band_gap_eV": 0.21, "onset_of_direct_absorption_at_10_per_μm_eV": 4.97, "direct_absorption_at_589_nm_per_μm": 0, "efficiency_of_an_ideal_solar_cell_0.5_μm_thick_by_direct_absorption_percent": 0.0}, "structure": {"cell": {"a": 7.231, "b": 7.72, "c": 11.355, "alpha": 70.33, "beta": 82.07, "gamma": 71.03}, "sites": [["Ag", "2i", 0.064, 0.3128, 0.4264], ["C", "2i", 0.2158, 0.3586, 0.7769], ["C", "2i", 0.1884, 0.8808, 0.1964], ["C", "2i", 0.2003, 0.8028, 0.1013], ["C", "2i", 0.241, 0.8887, 0.3975], ["C", "2i", 0.261, 0.7693, 0.314], ["C", "2i", 0.2977, 0.0803, 0.6716], ["C", "2i", 0.2884, 0.6047, 0.1276], ["C", "2i", 0.3267, 0.1747, 0.8445], ["C", "2i", 0.3675, 0.0312, 0.7906], ["C", "2i", 0.349, 0.5724, 0.3403], ["C", "2i", 0.3621, 0.4912, 0.2456], ["O", "2i", 0.1049, 0.793, 0.8225], ["O", "2i", 0.2213, 0.2335, 0.1069], ["O", "2i", 0.2959, 0.8196, 0.5061], ["N", "2i", 0.1493, 0.3976, 0.6646], ["N", "2i", 0.1582, 0.0802, 0.3385], ["N", "2i", 0.1913, 0.2576, 0.6116], ["H", "2i", 0.1464, 0.8892, 0.0088], ["H", "2i", 0.1777, 0.4796, 0.813], ["H", "2i", 0.2971, 0.5388, 0.0558], ["H", "2i", 0.3217, 0.9761, 0.6221], ["H", "2i", 0.3738, 0.1506, 0.9365], ["H", "2i", 0.4111, 0.4841, 0.4306], ["H", "2i", 0.4514, 0.8848, 0.8374], ["H", "2i", 0.4327, 0.3381, 0.2638], ["S", "2i", 0.1037, 0.1241, 0.1951]], "relaxed_in": "r²SCAN+rVV10", "starting_structure": "a measured one from the Crystallography Open Database"}, "ground_state": {"method": "r²SCAN+rVV10", "program": "dft", "energy_above_hull_meV_per_atom": 323, "magnetic_order": "none"}, "notes_on_the_results": {"notes": ["Every transition is moved up by 1.24 eV, which makes the least direct gap 3.81 eV, as in HSE06. That is also its band gap, to within 0.02 eV.", "The transition across r²SCAN+rVV10's least direct gap, at the zone-boundary point k = (0.5, 0.5, 0.5), is forbidden or nearly so: its Kane energy 2|p|²/m is under 0.01 eV. The first transition at that point whose mean Kane energy is 1 eV or more lies 1.90 eV higher.", "Some polarisation reaches 1 per μm at 3.99 eV, and at 4.43 eV all of them do, a spread of 0.44 eV. The first polarisation lies at 20° from a and the last at 15° from c, 88° apart. In between, the strongest absorption falls back to 0.04 per μm, at 4.21 eV.", "Up to 11 eV, the mean ε₂, smoothed by 0.1 eV, has peaks of 4.2 at 5.8 eV, 3.7 at 6.3 eV, 3.5 at 6.7 eV and 2.9 at 7.6 eV."]}, "run_times": {"this_property": ["HSE06 single point with band energies (54 atoms, 18 k-points, bands at 6 k-points): 49 s on 32 vCPUs (Intel Xeon).", "r²SCAN+rVV10 single point with independent-particle optics (54 atoms, 32 k-points, 244 bands, k·p interpolation between the k-points): 91 s on 16 vCPUs (Intel Xeon).", "r²SCAN+rVV10 single point with independent-particle optics (54 atoms, 32 k-points, 1 k-point for the optics, 77 empty bands): 54 s on 16 vCPUs (Intel Xeon).", "Together these used 65 vCPU-minutes."]}}